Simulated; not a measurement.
{"material": "amorphous Sn₄₄In₂₁Ga₁₈Al₁₇ oxide", "nominal_atomic_percent": {"Al": 6.25, "Ga": 6.62, "In": 7.72, "O": 63.24, "Sn": 16.18}, "how_its_cells_were_made": "The learned potential PET-MAD-S 1.6 cooled 6 melts of about 99 atoms (starting temperature 3100 to 3900 K) at 69 to 87 K/ps, with its pressure corrected to DFT's, to 45% of their starting temperature, and then to 300 K in a few ps. VASP, in r²SCAN+rVV10 without spin, then relaxed each glass's atoms and volume at 0 K. Springs kept the hot anions from pairing. So fast a quench leaves more disorder than a real glass has, and the composition may really crystallise or unmix.", "cell": "Number 1 of 6. One cell's values scatter about the glass's.", "atoms_in_the_cell": {"Al": 6, "Ga": 6, "In": 8, "O": 62, "Sn": 16}, "structure": {"method": "A learned potential's quench, last relaxed in r²SCAN+rVV10 by our DFT code.", "cubic_cell_side_angstrom": 10.79, "positions_angstrom": {"Al": [[0.32, 0.56, 6.46], [8.19, 1.45, 9.42], [7.69, 7.3, 8.19], [0.68, 6.07, 4.37], [10.12, 9.33, 2.09], [1.78, 2.85, 8.33]], "Ga": [[3.34, 0.54, 9.32], [6.41, 10.21, 7.25], [0.71, 3.74, 2.25], [9.84, 9.89, 8.76], [0.96, 0.96, 3.49], [10.74, 3.14, 5.57]], "In": [[1.7, 6.47, 1.71], [3.45, 0.73, 6.13], [5.11, 7.05, 10.65], [1.93, 8.85, 8.46], [8.71, 8.03, 5.09], [1.66, 8.76, 4.95], [3.69, 3.29, 0.44], [4.56, 7.46, 7.21]], "O": [[2.31, 6.69, 3.93], [3.35, 2.46, 7.3], [7.52, 0.84, 7.85], [8.69, 6.8, 6.76], [1.55, 0.14, 5.13], [6.91, 6.35, 1.0], [0.52, 4.98, 5.7], [9.2, 3.88, 6.36], [4.59, 10.48, 1.73], [9.76, 1.37, 5.55], [9.41, 7.8, 1.16], [4.81, 3.83, 5.08], [10.55, 2.71, 1.16], [10.25, 10.72, 3.43], [0.77, 2.75, 3.89], [1.06, 8.64, 2.15], [2.96, 3.97, 9.34], [5.91, 3.24, 8.37], [5.86, 8.47, 3.22], [7.7, 3.79, 0.47], [4.13, 1.2, 4.16], [8.39, 3.14, 8.82], [7.36, 0.86, 10.77], [5.2, 5.61, 3.0], [4.4, 1.5, 10.45], [5.13, 4.85, 0.02], [0.18, 5.42, 2.83], [2.79, 8.38, 6.62], [0.69, 4.31, 8.37], [2.43, 0.02, 7.8], [6.67, 4.74, 6.58], [6.31, 8.77, 0.38], [6.44, 8.36, 7.46], [9.97, 10.45, 0.79], [7.16, 3.9, 3.52], [2.33, 4.35, 1.59], [8.94, 5.9, 9.13], [3.47, 7.3, 9.22], [3.34, 9.19, 3.68], [9.86, 0.88, 9.27], [10.68, 9.83, 7.13], [0.85, 2.17, 6.93], [5.13, 10.27, 5.85], [3.58, 7.55, 1.48], [8.57, 9.14, 3.11], [0.97, 6.28, 10.6], [6.78, 0.64, 3.22], [7.89, 9.82, 5.72], [10.75, 7.64, 4.77], [0.36, 9.0, 9.76], [1.77, 0.64, 1.85], [3.47, 5.59, 7.25], [5.09, 6.86, 5.29], [7.02, 1.85, 5.37], [7.78, 6.64, 3.84], [5.13, 2.93, 2.03], [0.63, 6.91, 8.07], [1.73, 1.7, 9.75], [8.66, 8.51, 9.09], [6.36, 6.32, 8.93], [5.12, 10.4, 8.8], [2.85, 9.82, 10.36]], "Sn": [[6.37, 4.51, 1.71], [10.11, 5.45, 7.37], [6.42, 5.42, 4.71], [5.7, 2.45, 3.88], [5.7, 10.7, 10.78], [4.22, 7.25, 3.5], [7.59, 2.83, 6.98], [2.75, 9.62, 1.54], [7.05, 4.54, 9.59], [10.08, 7.32, 10.12], [2.12, 5.72, 8.9], [8.44, 0.38, 4.38], [0.3, 1.1, 0.22], [5.16, 10.27, 3.73], [7.46, 7.9, 2.02], [4.6, 4.0, 7.08]]}}, "density": {"method": "The volume that VASP's r²SCAN+rVV10 gave after the learned potential's quench.", "known_error": "It was 4% from the measured density (root mean square) in 45 oxide glasses and dense films.", "g_per_cm3": 5.8}, "thermal_conductivity": {"method": "Calculated by the harmonic theory of Allen and Feldman, in r²SCAN+rVV10 without spin, by our plane-wave PAW DFT code. That relaxed the cell's atoms again at its volume, to 0.003 eV/Å, and found its force constants by perturbation theory, at 500 eV and Γ. They were interpolated to 4×4×4 wavevectors, with the long-ranged forces of the Born charges. A mode's diffusivity sums its couplings to the others by the heat flux, and we gave that sum's delta function a Gaussian's standard deviation of 1.2 meV, which is four spacings of the lower half of the modes. The modes have Bose–Einstein statistics, and the structure is frozen at every temperature. Anharmonicity, the long free paths of sound waves, any electrons' heat and a film's interfaces are left out.", "known_error": "It usually reads low, and it failed its check on films. For about 55 bulk oxide glasses at room temperature, it gave a median 0.8 of the measured value, and 0.65 to 1.1 for eight in ten. About a quarter of those were measured as diffusivities, which we multiplied by our own heat capacities. For 19 oxide and nitride films the median was 0.8 too, but that range was 0.5 to 1.6, and it predicted the changes between one laboratory's films no better than assuming none. In–Zn and In–Ga–Zn oxides read 0.45 to 0.75, and no oxide of Hf or Zr could be checked. Other temperatures are nearly unchecked, and the cold values can be much lower still, as Si₃N₄'s was at 100 K.", "at_300_k_w_per_m_k": 0.73, "along_x_y_and_z_at_300_k_w_per_m_k": [0.704, 0.747, 0.739], "by_temperature_w_per_m_k": {"100 K": 0.39, "150 K": 0.521, "200 K": 0.615, "250 K": 0.682, "300 K": 0.73, "400 K": 0.79, "500 K": 0.823, "600 K": 0.843}}, "dielectric_response": {"method": "Perturbation theory in r²SCAN+rVV10 by our DFT code, on a shifted 2×2×2 mesh, with the ions' part from the harmonic modes at Γ. One soft mode can dominate that part in a cell.", "known_error": "These weren't themselves checked against measurements. In 356 oxide cells both constants were a median 2% above those of a method in VASP, whose static constant erred by about 25% against measured oxides. That one was 1.6 to 1.8 times too high for five of nine films with much La or Zr, and only 0.4 to 0.6 of the four highest measured constants, those of Nb₂O₅, SrTa₂O₆, LaLuO₃ and a bismuth borate.", "electronic_dielectric_constant": 3.84, "static_dielectric_constant": 12.8, "mean_born_charges_e": {"Al": 2.87, "Ga": 2.95, "In": 3.29, "O": -2.0, "Sn": 3.91}}, "run_times": ["r²SCAN+rVV10 relaxation, perturbation theory with a field and Allen–Feldman sums in our DFT code (98 atoms): 651 s on 16 vCPUs (AMD EPYC)."]}